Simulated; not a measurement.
{"formula": "Si3N4", "space_group": "P6_3/m", "property": "Raman spectrum", "method": {"name": "harmonic modes at Γ, from force constants, Born charges and Raman tensors by perturbation theory in r²SCAN, with Placzek's formula for a powder's areas at 532 nm and 300 K, off resonance", "program": "The DFT code, with our own scripts for the modes, their symmetries and their areas", "known_error": "In our tests on 40 insulators, half of 110 measured Raman lines were met within 1.4%, and nine in ten within 7%; the line of largest area was the one that is measured strongest in 8 of 10 crystals (whose spectra we took from memory), and no efficiency was set against a measured one."}, "notes": ["Strongest means of largest area. Widths aren't calculated, and a narrow line may stand taller.", "The remaining notes are on the crystal's structure and ground state.", "The gap in r²SCAN is typically 20 to 30% too narrow, by our tests."], "values": {"lines_allowed_by_symmetry": 11, "strongest_line_cm-1": 209, "strongest_line_percent_of_area": 30, "strongest_line_efficiency_1e-9_per_cm_per_sr": 12, "total_efficiency_1e-9_per_cm_per_sr": 40, "lines": [{"frequency_cm-1": 185, "symmetry": "E2g", "area_percent_of_strongest": 42, "kinetic_energy_and_motion": "N 55%, Si 45%"}, {"frequency_cm-1": 209, "symmetry": "Ag", "area_percent_of_strongest": 100, "kinetic_energy_and_motion": "Si 74%, N 26%"}, {"frequency_cm-1": 228, "symmetry": "E1g", "area_percent_of_strongest": 27, "kinetic_energy_and_motion": "Si 70%, N 30%"}, {"frequency_cm-1": 620, "symmetry": "E2g", "area_percent_of_strongest": 14, "kinetic_energy_and_motion": "Si 72%, N 28%"}, {"frequency_cm-1": 864, "symmetry": "E1g", "area_percent_of_strongest": 36, "kinetic_energy_and_motion": "N 70%, Si 30%; stretches Si–N"}, {"frequency_cm-1": 928, "symmetry": "E2g", "area_percent_of_strongest": 29, "kinetic_energy_and_motion": "N 82%, Si 18%; stretches Si–N"}, {"frequency_cm-1": 940, "symmetry": "Ag", "area_percent_of_strongest": 30, "kinetic_energy_and_motion": "N 73%, Si 27%; stretches Si–N"}, {"frequency_cm-1": 1048, "symmetry": "E2g", "area_percent_of_strongest": 31, "kinetic_energy_and_motion": "N 80%, Si 20%; stretches Si–N"}], "other_lines_cm-1": [452, 463, 734], "optical_modes_by_where_symmetry_allows_them": {"Raman": "4Ag + 2E1g + 5E2g", "infrared": "2Au + 4E1u", "neither Raman nor infrared": "3Bg + 4Bu + 2E2u"}, "mean_electronic_permittivity": 4.0}, "measured": ["The measured highest Raman-active phonon that isn't an LO mode is 1047 cm⁻¹, by Raman spectroscopy (quoted by Cai et al., arXiv:1107.3213, 2011).", "A measured frequency includes anharmonicity, which a harmonic one leaves out, and a mode that the measurement doesn't see can lie higher.", "Measured: electronic permittivity 4."], "structure": {"cell": {"a": 7.606, "c": 2.906}, "sites": [["Si", "6h", 0.1754, 0.406, 0.25], ["N", "2c", "1/3", "2/3", 0.25], ["N", "6h", 0.3303, 0.2991, 0.25]], "relaxed_in": "r²SCAN", "starting_structure": "a measured one from the Crystallography Open Database"}, "ground_state": {"method": "r²SCAN", "program": "dft", "energy_above_hull_meV_per_atom": 0, "magnetic_order": "none"}, "notes_on_the_results": {"notes": ["Of the 11 lines, 8 are described in full. What is described has about 94% of the area, and takes in the 8 strongest.", "This crystal's measured lines, matched by symmetry and order, are as quoted by Cai et al. (arXiv:1107.3213).", "A separate calculation of its harmonic spectrum, by frozen waves, found no imaginary mode at its own wavevectors."]}, "run_times": {"this_property": ["r²SCAN DFPT Γ-point phonons, permittivity and Born charges with their ground state (14 atoms, 72 k-points, 128-point k-mesh for the field's response in a reduced basis): 61 s on 16 vCPUs (AMD EPYC).", "r²SCAN DFPT Raman tensors and χ⁽²⁾ with their ground state (14 atoms, 24 k-points, 432-point k-mesh for the field's response in a reduced basis): 6.5 min on 16 vCPUs (AMD EPYC).", "Together these used 2.0 vCPU-hours."]}}